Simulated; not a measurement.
{"subject": "A step of wet etching: the Ge–H bond of Ge(GeH₃)₃–H, attacked in water by HF₂⁻, with 3 further water molecules", "context": "The cluster is a free molecule that stands for one site of germanium, with no lattice to hold it. The etchant is met in buffered and dilute HF. Clusters and etchants are crossed systematically, so this needn't be a workable etch, and one step's rate isn't a film's etch rate.", "cluster_smiles": "[GeH3][Ge:1]([GeH3])([GeH3])[H:2]", "etchant_smiles": "[F-:3].F", "numbered_atoms": "1 is the centre, 2 leaves it, and 3 or an atom like it attacks. Protons on N, O, S and halogens are free to move, so the names are of the starting forms.", "total_charge": -1, "method": {"search": "A learned potential (OrbMol-v2), with a correction for the solvent that we fitted to DFT, searched at random for the complexes, intermediates and saddles, with protons passing directly or by way of the other molecules. It kept only paths on which the named etchant breaks the named bond, though a water may bind the centre too, and which leave the cluster's other bonds whole. So an attack by another of the molecules, on another bond or on a capping group may be faster. Most of that search ran on a quicker network that we taught to copy the potential, which then refined the lowest. All structures are closed shells, so no path by way of radicals, or of the solid's own electrons and holes, was searched.", "structures_and_vibrations": "B3LYP-D4 in PySCF, in a C-PCM continuum of water with SMD's radii (but at least 2 Å for metals), then converged the lowest candidates, followed each saddle downhill to both its ends by relaxations in short steps, and gave the vibrations, by differences of its forces. Its basis is def2-SVP on H to F, and def2-TZVP on heavier atoms without the main groups' f functions, with diffuse functions on N, chalcogens and halogens. Every structure, vibration and energy here is from DFT or beyond. ", "energies": "Final energies are single points by PySCF, in the def2-TZVPD basis with density fitting, in SMD's continuum of water at 25 °C, with SMD18's radii for Br and I and at least 2 Å for each metal. Elements past Kr have def2's scalar-relativistic core potentials, and there is no other relativity, no spin–orbit coupling and no counterpoise correction. The second continuum is C-PCM, with 1.2 times the van der Waals radii (1.32 Å for H, and at least 2.4 Å for metals) and no surface tensions. The values in a vacuum are on the same structures. There most ions with two or more negative charges don't bind their last electrons, which only the basis holds in. CCSD(T) is a composite estimate of its basis limit in a vacuum, with ωB97M-V's solvation energy added: Hartree–Fock in quadruple zeta, MP2's correlation extrapolated from triple and quadruple zeta (both by PySCF), and Psi4's DLPNO-CCSD(T) less its local MP2 in triple zeta, with its normal cut-offs, but for a tight one on pairs and looser ones on triples. The bases are jun-cc-pV(n+d)Z for H, B to F and Al to Cl, cc-pwCVnZ for the d block, and aug-cc-pwCVnZ less its highest diffuse shell for the heavier p block, with core potentials from Cu on. The d block's outer cores and the heavier p block's d shells are correlated, and other cores are frozen. On 14 small reactions of ours, the local approximation was 0.014 eV (0.6% of their mean size) from canonical CCSD(T) on average, and at most 0.04 eV (3%), and bound every complex a little too weakly.", "charges_and_bond_orders": "Charges, Wiberg's bond orders (both in intrinsic atomic orbitals) and frontier levels are ωB97M-V's in SMD. Atoms are numbered by their lines in that point's own structure, and angles are in degrees.", "free_energies": "A free energy adds to each method's energy the zero-point and thermal terms of a rigid rotor and harmonic oscillator, with Grimme's free-rotor entropy for soft modes, at 1 mol/L. Each state is the lowest arrangement that was found for it, with no symmetry number or entropy of conformers, so values are for one bond. Changes of conformer and of hydrogen bonds, the moves of protons away from an intermediate's centre or within the reactants' and products' complexes, and a metal's uptake of water are all taken to be fast.", "barriers_and_rates": "The barrier is the largest rise in free energy along the path, from the separate reactants, their complex, or any intermediate that is reached before that rise's top. B3LYP-D4, with estimated thermal terms, judges which minima off the path are so reached. But where such a minimum seemed deep enough to raise the barrier, and its way in lay within about 30 kJ/mol of that top, ωB97M-V at 25 °C settles it for all methods. Every method's barrier is along the path that is lowest by ωB97M-V, which needn't be its own lowest. Rates are Eyring's, with no tunnelling or recrossing. The continuum is that of pure water at 25 °C at every temperature, which is a rough stand-in for a hot or concentrated bath, and its own entropy is counted in the energy. Bringing molecules together costs a gas's entropy here, so a barrier from the separate reactants probably grows too fast with temperature, by roughly 15 kJ/mol in 100 K, and these rates give no reliable activation energy."}, "known_errors": "These calculations missed their check against measurements, in every method. On 31 measured rates of molecules in water, ωB97M-V's barriers are 13 kJ/mol (17%) off on average, which is over a hundredfold in rate. It orders 49 of 53 clearly different pairs of molecules' rates rightly, but its differences are about as far off as the measured ones are large. Against 19 etch rates of Si, Ge and their compounds, each taken as one site's barrier, it's 27 kJ/mol (30%) off, and orders only 16 of 21 clear pairs rightly, so it doesn't predict selectivities. Its 22 activation energies are 30 kJ/mol (51%) too low on average. No molecule tested an oxidation, fluoride's attack on Si, or any bond of Si or Ge but Si–O, and nothing tested HfO₂, ZrO₂, a low-k film or any III–V compound but AlN. For bonds of Ge, ωB97M-V rightly makes SiGe slower than Si in TMAH, but with a barrier 40 kJ/mol (46%) too high. That of Ge in H₂O₂ is 57 (83%) too high, which wrongly makes it slower than Si there, though it really etches far faster. In our own tests, three new searches in place of the one, with an earlier and less thorough way of following them up, moved 102 barriers by 4 kJ/mol (6%) on average, 13 of them by over 10, and by at most 26. Converging and vibrating the structures again in a triple-zeta basis on every atom moved 21 smaller cases' barriers by 1.2 kJ/mol (1.4%) on average, and by at most 4. The forces leave out the grid's response. Adding it, on a finer grid, moved 34 structures' free energies by 0.3 kJ/mol on average (0.4% of a typical barrier), and by at most 3.", "separate_reactants": {"about": "The zero of every level is the cluster alone at 1 mol/L, and the etchant together with its waters at 1 mol/L, each in the continuum. The etchant's waters are arranged as in a further search, for forms with fewer hydrogen bonds, whose softer vibrations lower the free energy. ", "cluster": {"centre": "Ge2", "centre's_charge": 0.02, "centre's_neighbours": [{"atoms": "Ge2–H8", "group": "H, which leaves", "length_ang": 1.548, "bond_order": 0.96, "charge": -0.07}, {"atoms": "Ge2–Ge1", "group": "GeH₃", "length_ang": 2.437, "bond_order": 0.99, "charge": 0.28, "angle_from_the_leaving_atom": 109}, {"atoms": "Ge2–Ge3", "group": "GeH₃", "length_ang": 2.438, "bond_order": 0.99, "charge": 0.28, "angle_from_the_leaving_atom": 109}, {"atoms": "Ge2–Ge4", "group": "GeH₃", "length_ang": 2.438, "bond_order": 0.99, "charge": 0.28, "angle_from_the_leaving_atom": 109}], "highest_filled_eV": -9.278, "lowest_empty_eV": 1.232}, "etchant_with_its_waters": {"molecules": "HF₂⁻ + 3 H₂O", "highest_filled_eV": -11.33, "imaginary_modes_counted_as_real_per_cm": ["52i"]}}, "mechanism": "direct: no adduct of the new group was found to lie on the path", "lowest_path_found": [{"point": "the reactants' complex", "molecules": "Ge₄H₁₀ + HF₂⁻ + 3 H₂O", "free_energy_at_25_C_kJ_per_mol": {"ωB97M-V": 38.1, "PBE0-D3(BJ)": 34.9, "r²SCAN-D4": 34.4, "LC-ωPBE-D3(BJ)": 37.6, "ωB97M-V in C-PCM": 48.8}, "energy_without_thermal_terms_by_ωB97M-V_kJ_per_mol": -28.5, "centre": "Ge2", "centre's_charge": 0.01, "centre's_neighbours": [{"atoms": "Ge2–H5", "group": "H, which leaves", "length_ang": 1.55, "bond_order": 0.96, "charge": -0.06}, {"atoms": "Ge2–Ge1", "group": "GeH₃", "length_ang": 2.44, "bond_order": 0.99, "charge": 0.28, "angle_from_the_leaving_atom": 108}, {"atoms": "Ge2–Ge3", "group": "GeH₃", "length_ang": 2.438, "bond_order": 0.99, "charge": 0.28, "angle_from_the_leaving_atom": 108}, {"atoms": "Ge2–Ge4", "group": "GeH₃", "length_ang": 2.437, "bond_order": 0.99, "charge": 0.28, "angle_from_the_leaving_atom": 108}]}, {"point": "saddle 1", "what": "Between the two ends of its descents, Ge2–F7 forms, Ge2–H5 breaks and H20 moves from F6 to H5.", "unstable_mode_per_cm": "484i", "that_mode_mostly_changes": ["F6–H20", "H5–H20", "Ge2–H5"], "free_energy_at_25_C_kJ_per_mol": {"ωB97M-V": 144.9, "PBE0-D3(BJ)": 143.4, "r²SCAN-D4": 129.0, "LC-ωPBE-D3(BJ)": 153.0, "ωB97M-V in C-PCM": 145.7}, "energy_without_thermal_terms_by_ωB97M-V_kJ_per_mol": 79.9, "centre": "Ge2", "centre's_charge": 0.33, "centre's_neighbours": [{"atoms": "Ge2–H5", "group": "H₂, which leaves", "length_ang": 1.96, "bond_order": 0.33, "charge": -0.26}, {"atoms": "Ge2–Ge1", "group": "GeH₃", "length_ang": 2.441, "bond_order": 0.96, "charge": 0.29, "angle_from_the_leaving_atom": 83}, {"atoms": "Ge2–Ge3", "group": "GeH₃", "length_ang": 2.442, "bond_order": 0.97, "charge": 0.28, "angle_from_the_leaving_atom": 89}, {"atoms": "Ge2–Ge4", "group": "GeH₃", "length_ang": 2.439, "bond_order": 0.97, "charge": 0.29, "angle_from_the_leaving_atom": 87}, {"atoms": "Ge2–F7", "group": "F", "length_ang": 2.014, "bond_order": 0.34, "charge": -0.66, "hydrogen_bonds_accepted": 1, "angle_from_the_leaving_atom": 177}], "other_changing_bonds": [{"atoms": "H5–H20", "length_ang": 0.994, "bond_order": 0.45}, {"atoms": "F6–H20", "length_ang": 1.178, "bond_order": 0.37}]}, {"point": "the products' complex", "molecules": "Ge₄H₉F₂⁻ + H₂ + 3 H₂O", "free_energy_at_25_C_kJ_per_mol": {"ωB97M-V": 32.8, "PBE0-D3(BJ)": 50.5, "r²SCAN-D4": 32.2, "LC-ωPBE-D3(BJ)": 45.8, "ωB97M-V in C-PCM": 31.7}, "energy_without_thermal_terms_by_ωB97M-V_kJ_per_mol": -16.5, "centre": "Ge2", "centre's_charge": 0.51, "centre's_neighbours": [{"atoms": "Ge2–H5", "group": "H₂, which leaves", "length_ang": 3.473, "bond_order": 0, "charge": -0.0}, {"atoms": "Ge2–Ge1", "group": "GeH₃", "length_ang": 2.439, "bond_order": 0.96, "charge": 0.28}, {"atoms": "Ge2–Ge3", "group": "GeH₃", "length_ang": 2.435, "bond_order": 0.96, "charge": 0.28}, {"atoms": "Ge2–Ge4", "group": "GeH₃", "length_ang": 2.439, "bond_order": 0.96, "charge": 0.27}, {"atoms": "Ge2–F6", "group": "F", "length_ang": 2.32, "bond_order": 0.18, "charge": -0.67, "hydrogen_bonds_accepted": 2}, {"atoms": "Ge2–F7", "group": "F", "length_ang": 1.909, "bond_order": 0.46, "charge": -0.68, "hydrogen_bonds_accepted": 0}], "imaginary_modes_counted_as_real_per_cm": ["52i"]}], "barrier": {"at_25_C_kJ_per_mol": {"ωB97M-V": 144.9, "PBE0-D3(BJ)": 143.4, "r²SCAN-D4": 129.0, "LC-ωPBE-D3(BJ)": 153.0, "ωB97M-V in C-PCM": 145.7}, "range_over_the_methods_kJ_per_mol": 24.0, "that_range_as_percent_of_ωB97M-V's_barrier": 17, "by_ωB97M-V_it_runs": "from the separate reactants to saddle 1", "its_parts_by_ωB97M-V_kJ_per_mol": {"energy_in_a_vacuum": 50.6, "the_continuum": 29.3, "zero_point_energy": 2.0, "thermal_enthalpy": -2.7, "minus_T_times_entropy": 65.8}, "the_same_rise_by_the_structures'_B3LYP-D4_kJ_per_mol": 145.7}, "rates": [{"celsius": 25, "barrier_by_ωB97M-V_kJ_per_mol": 144.9, "log10_of_the_rate_per_second_with_1_mol_per_L_of_etchant": {"ωB97M-V": -12.6, "PBE0-D3(BJ)": -12.3, "r²SCAN-D4": -9.8, "LC-ωPBE-D3(BJ)": -14.0, "ωB97M-V in C-PCM": -12.7}, "log10_of_the_dilute_rate_constant_from_the_separate_reactants_by_ωB97M-V_L_per_mol_s": -12.6}, {"celsius": 80, "barrier_by_ωB97M-V_kJ_per_mol": 156.4, "log10_of_the_rate_per_second_with_1_mol_per_L_of_etchant": {"ωB97M-V": -10.3, "PBE0-D3(BJ)": -10.1, "r²SCAN-D4": -7.9, "LC-ωPBE-D3(BJ)": -11.5, "ωB97M-V in C-PCM": -10.4}}], "net_reaction": {"about": "That bond's reaction with the neutral reagent, between separate molecules in the continuum with no explicit water, each at 1 mol/L but for water, which is pure. Against eight measured equilibria, ωB97M-V's net reactions are 28 kJ/mol (109%) too favourable for the four in which HF replaces a borate's OH, and 6 (47%) off on average for the rest. Against the NBS tables (Wagman et al., J. Phys. Chem. Ref. Data 11, Suppl. 2, 1982), ωB97M-V in SMD hydrates a lone HF 14 kJ/mol (43%) too weakly, and a water 4 kJ/mol (16%) too strongly, which by itself makes the side with HF too high.", "smiles": "F + [GeH3][GeH]([GeH3])[GeH3] >> [F][Ge]([GeH3])([GeH3])[GeH3] + [H][H]", "free_energy_at_25_C_kJ_per_mol": {"ωB97M-V": -24.2, "PBE0-D3(BJ)": -15.7, "r²SCAN-D4": -29.7, "LC-ωPBE-D3(BJ)": -18.0, "CCSD(T)": -15.6, "ωB97M-V in C-PCM": -21.1}, "energy_without_thermal_terms_by_ωB97M-V_kJ_per_mol": -18.2}, "other_saddles_or_held_points": {"about": "These are the structures' own B3LYP-D4 energies, with no thermal terms, above the reactants' complex. None is on the paths above.", "list": [{"between": ["the products' complex", "an adduct"], "is_a_saddle": true, "energy_kJ_per_mol": 128.0, "changing_bonds_ang": ["Ge–H 2.04", "H–H 1.06", "F–H 1.11"]}]}, "starts_in_the_search": 10299, "series": ["Ge–H, with H or GeH₃ on the centre, in which what changes is the number of GeH₃ groups on the centre", "Ge–H, with OH or GeH₃ on the centre, in which what changes is the number of GeH₃ groups on the centre", "Ge–H, with F or GeH₃ on the centre, in which what changes is the number of GeH₃ groups on the centre", "Ge–H, with SiH₃ or GeH₃ on the centre, in which what changes is the number of GeH₃ groups on the centre", "M–H with three M′H₃ groups, in which what changes is the elements M and M′", "Ge(GeH₃)₃–H with each etchant"], "structures_ang": {"the separate cluster": ["Ge -1.952 -0.707 1.010", "Ge -0.328 0.468 -0.377", "Ge 1.312 1.591 1.034", "Ge 0.790 -1.099 -1.873", "H -2.678 0.264 1.966", "H -1.239 -1.776 1.866", "H -3.017 -1.417 0.147", "H -1.069 1.530 -1.226", "H 0.633 2.601 1.985", "H 2.067 0.556 1.895", "H 2.350 2.356 0.183", "H 1.827 -0.380 -2.762", "H 1.528 -2.177 -1.052", "H -0.224 -1.810 -2.795"], "the reactants' complex": ["Ge 0.663 1.557 -2.581", "Ge 1.798 1.559 -0.421", "Ge 0.237 1.424 1.447", "Ge 3.422 -0.256 -0.317", "H 2.564 2.900 -0.297", "F -3.604 -0.023 1.437", "F -2.758 -1.582 2.876", "O -2.363 0.082 -0.893", "O -0.905 -3.148 1.616", "O -0.411 -1.844 -0.816", "H 0.413 0.121 -3.081", "H -0.702 2.274 -2.484", "H 1.513 2.292 -3.641", "H -1.019 2.280 1.182", "H -0.204 -0.027 1.704", "H 0.910 1.954 2.734", "H 4.460 -0.144 -1.455", "H 2.706 -1.617 -0.460", "H 4.180 -0.256 1.028", "H -3.174 -0.816 2.176", "H -1.994 0.973 -0.981", "H -2.821 0.077 -0.014", "H -0.722 -2.685 0.768", "H -1.564 -2.581 2.072", "H -1.073 -1.109 -0.851", "H 0.450 -1.404 -0.752"], "saddle 1": ["Ge 0.379 -0.311 -3.594", "Ge 0.095 0.007 -1.191", "Ge 2.139 -0.044 0.143", "Ge -2.180 -0.082 -0.314", "H 0.069 -1.952 -1.171", "F 0.197 -3.062 0.691", "F 0.081 2.019 -1.294", "O -0.807 1.004 2.848", "O 0.293 2.903 1.184", "O -0.258 -1.753 3.040", "H 1.655 -1.134 -3.874", "H 0.500 1.040 -4.332", "H -0.825 -1.079 -4.178", "H 2.924 1.268 -0.074", "H 1.866 -0.203 1.649", "H 3.022 -1.222 -0.320", "H -2.645 1.306 0.173", "H -3.119 -0.531 -1.456", "H -2.318 -1.090 0.840", "H 0.126 -2.444 -0.309", "H -1.760 1.084 2.692", "H -0.399 1.657 2.227", "H 1.245 2.967 1.354", "H 0.225 2.617 0.238", "H -0.101 -2.165 2.163", "H -0.406 -0.799 2.864"], "the products' complex": ["Ge -1.203 -0.914 2.679", "Ge 0.228 -1.264 0.735", "Ge -0.636 -2.587 -1.117", "Ge 1.962 0.394 0.296", "H 2.605 -2.176 -1.627", "F -1.175 0.309 -0.234", "F 1.361 -2.589 1.512", "O -0.430 1.398 -2.479", "O -1.569 2.519 1.077", "O -0.349 3.859 -1.081", "H -2.693 -0.973 2.285", "H -0.929 0.467 3.314", "H -0.941 -1.994 3.754", "H -2.175 -2.675 -1.038", "H -0.261 -1.935 -2.464", "H -0.069 -4.025 -1.102", "H 3.298 -0.038 0.942", "H 2.201 0.560 -1.220", "H 1.564 1.767 0.874", "H -1.429 1.645 0.618", "H -0.709 0.932 -1.644", "H 0.481 1.101 -2.627", "H -0.320 3.068 -1.663", "H -1.078 2.439 1.908", "H 3.009 -2.795 -1.446", "H -0.742 3.505 -0.253"]}, "run_times": ["search by a learned potential (OrbMol-v2) plus a model of solvation (26 atoms): 547 s on 32 vCPUs (AMD EPYC).", "convergence of saddles, with the descents to their ends, by B3LYP-D4 in C-PCM water, in PySCF, 3 runs (26 atoms): 960 to 1,251 s each on 16 vCPUs (AMD EPYC, Intel Xeon).", "relaxation of the lowest candidates by B3LYP-D4 in C-PCM water, in PySCF, 2 runs (26 atoms): 557 to 839 s each on 16 vCPUs (AMD EPYC, Intel Xeon).", "vibrations by B3LYP-D4 in C-PCM water, in PySCF, 3 runs (26 atoms): 583 to 818 s each on 32 vCPUs (AMD EPYC, Intel Xeon).", "search by a learned potential (OrbMol-v2) plus a model of solvation, 3 runs (12 to 14 atoms): 23 to 333 s each on 16 vCPUs (AMD EPYC).", "relaxation of the lowest candidates by B3LYP-D4 in C-PCM water, in PySCF, 2 runs (14 atoms): 34 to 65 s each on 8 vCPUs (AMD EPYC, Intel Xeon).", "vibrations by B3LYP-D4 in C-PCM water, in PySCF, 2 runs (14 atoms): 192 to 234 s each on 16 vCPUs (AMD EPYC, Intel Xeon).", "relaxation of the lowest candidates by B3LYP-D4 in C-PCM water, in PySCF, 3 runs (2 to 12 atoms): 12 to 105 s each on 4 vCPUs (AMD EPYC).", "vibrations by B3LYP-D4 in C-PCM water, in PySCF, 3 runs (2 to 12 atoms): 4 to 189 s each on 4 vCPUs (AMD EPYC).", "search by a learned potential (OrbMol-v2) plus a model of solvation, 2 runs (2 atoms): 11 to 13 s each on 4 vCPUs (AMD EPYC).", "def2-TZVPD single points in PySCF, in four functionals in SMD water, and in ωB97M-V also in C-PCM and a vacuum, 3 runs (26 atoms): 541 to 622 s each on 8 vCPUs (AMD EPYC, Intel Xeon).", "def2-TZVPD single points in PySCF, in four functionals in SMD water, and in ωB97M-V also in C-PCM and a vacuum, 5 runs (2 to 14 atoms): 5 to 223 s each on 4 vCPUs (AMD EPYC, Intel Xeon)."]}